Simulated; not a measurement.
{"formula": "C7H24NNaO5S2", "space_group": "P-1", "property": "band gap", "method": {"name": "HSE06, without phonons or spin–orbit coupling, but for the values that name the coupling", "program": "dft", "known_error": ""}, "notes": ["Coordinates of k are in the reciprocal axes of the conventional cell."], "structure": {"cell": {"a": 5.836, "b": 7.58, "c": 17.011, "alpha": 93.38, "beta": 95.96, "gamma": 105.69}, "sites": [["Na", "2i", 0.0043, 0.1661, 0.0712], ["C", "2i", 0.0476, 0.264, 0.5342], ["C", "2i", 0.1847, 0.2934, 0.7209], ["C", "2i", 0.2634, 0.4455, 0.3289], ["C", "2i", 0.2937, 0.3, 0.582], ["C", "2i", 0.3959, 0.136, 0.5758], ["C", "2i", 0.407, 0.7061, 0.6362], ["C", "2i", 0.4846, 0.5628, 0.6829], ["O", "2i", 0.2188, 0.473, 0.1171], ["O", "2i", 0.2226, 0.1461, 0.9644], ["O", "2i", 0.2439, 0.8418, 0.8224], ["O", "2i", 0.2678, 0.02, 0.1414], ["O", "2i", 0.2833, 0.7674, 0.0217], ["N", "2i", 0.3085, 0.3791, 0.6652], ["H", "2i", -0.0204, 0.3842, 0.5399], ["H", "2i", 0.0815, 0.8535, 0.4472], ["H", "2i", 0.0648, 0.2348, 0.4717], ["H", "2i", 0.132, 0.5326, 0.1513], ["H", "2i", 0.1384, 0.3117, 0.3078], ["H", "2i", 0.1767, 0.903, 0.7805], ["H", "2i", 0.1969, 0.2108, 0.9179], ["H", "2i", 0.1964, 0.9721, 0.1884], ["H", "2i", 0.2119, 0.5507, 0.2958], ["H", "2i", 0.2148, 0.7124, 0.8036], ["H", "2i", 0.2438, 0.473, 0.3913], ["H", "2i", 0.251, 0.6493, 0.0446], ["H", "2i", 0.2289, 0.7131, 0.6475], ["H", "2i", 0.2754, 0.0144, 0.5948], ["H", "2i", 0.2708, 0.8539, 0.0656], ["H", "2i", 0.3857, 0.5068, 0.142], ["H", "2i", 0.3981, 0.1725, 0.9743], ["H", "2i", 0.4177, 0.1078, 0.5137], ["H", "2i", 0.4409, 0.0699, 0.1581], ["H", "2i", 0.4131, 0.4107, 0.5553], ["H", "2i", 0.4035, 0.6789, 0.5721], ["H", "2i", 0.4294, 0.8361, 0.3886], ["H", "2i", 0.4664, 0.159, 0.3459], ["H", "2i", 0.4846, 0.6003, 0.7456], ["S", "2i", 0.0085, 0.9234, 0.2985], ["S", "2i", 0.2138, 0.4045, 0.8157]], "relaxed_in": "r²SCAN+rVV10", "starting_structure": "a measured one from the Crystallography Open Database"}, "values": {"band_gap_eV": 3.81, "gap_type": "direct", "valence_top_at": "zone-boundary point k = (−0.5, 0.5, 0.5)", "conduction_bottom_at": "zone-boundary point k = (−0.5, 0.5, 0.5)", "least_direct_gap_eV": 3.81, "band_gap_with_spin_orbit_eV": 3.81}, "ground_state": {"method": "r²SCAN+rVV10", "program": "dft", "energy_above_hull_meV_per_atom": 58, "band_gap_eV": 2.95, "magnetic_order": "none"}, "notes_on_the_results": {"notes": ["The conduction bands are as low at the zone-boundary point k = (0.5, −0.5, 0), to within 0.01 eV.", "Spin–orbit coupling doesn't change the gap in r²SCAN on this structure, and so is taken not to change HSE06's.", "The remaining notes are on the crystal's structure and ground state.", "Its volume ends 6% smaller than in the measured structure from which it began. The calculation leaves out thermal and zero-point expansion."]}, "run_times": {"this_property": ["HSE06 single point with band energies (80 atoms, 12 k-points, bands at 7 k-points): 20 s on 32 vCPUs (AMD EPYC).", "r²SCAN single point, 2 runs (80 atoms): 9 s (12 k-points) and 27 s (60 k-points) on 16 vCPUs (Intel Xeon).", "r²SCAN single point with band energies, 3 runs (80 atoms, 12 k-points): from 20 s (bands at 15 k-points) to 42 s (bands at 69 k-points) on 16 vCPUs (Intel Xeon), summing to 84 s.", "r²SCAN+SOC single point with band energies (80 atoms, 12 k-points, with a search for the band edges over many further k-points): 23 s on 16 vCPUs (Intel Xeon).", "Together these used 49 vCPU-minutes.", "Of these, the runs added for a study of the band edges with spin–orbit coupling (methods run: r²SCAN, r²SCAN+SOC) used 38 vCPU-minutes.", "A calculation may also rest on runs that weren't added for it."]}}